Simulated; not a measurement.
{"formula": "MgZnO2", "space_group": "Pmc2_1", "property": "a dopant's or impurity's charge states, levels and formation energy", "of": {"defect": "Ni on Mg's site"}, "series": ["Guests on Mg's site in MgZnO2 (Pmc2_1)", "Ni on Mg's site in different crystals"], "results": {"r²SCAN": {"method": {"name": "r²SCAN supercell at one k-point, searched from several starting structures in PBEsol, corrected for its size, and set against HSE06's band edges, with the energies of the states that are stable or nearly so from a larger supercell of 160 atoms", "program": "VASP 6.6.1 for the supercells and the alignment of the band edges, and our DFT code for the host's permittivities, gap in HSE06 and competing phases, with our own scripts for the search, the relaxations and the size correction", "known_error": "As it's run here, against 45 measured levels of 3d metals on a site (19 in Si or Ge), this method was 0.21 eV off on average, or 17% of the gap (101% at worst), and mostly too high, where guessing mid-gap is 24% off. Any that it didn't find in the gap (8) count as at its edge. That missed our pass mark, since it often mistook the change from one guest to another. As it's run here, 30 levels of 3d metals were 0.19 eV from measured ones on average, or 22% of their mean depth, and mostly too high. Any that it didn't find in the gap (1) count as at its edge. The tests of the method as it's run here weren't blind: the calculation, and our rules for which values count, were refined after results on those cases had been seen, though nothing was fitted to them. With earlier builds and no larger supercell, a blind test passed our mark on 28 levels of Ti to Cu, nearly all in tetrahedral semiconductors, whose depths were 0.18 eV from measured ones on average (21% of the mean depth), though both in gaps of over 3.5 eV were 0.8 eV too high. Formation energies were checked only for 8 interstitial 3d metals in Si, and were 0.43 eV (16%) from measured ones on average, and mostly too low.", "formation_energies": "They are VASP's, all lowered by 0.15 eV, which is our DFT code's difference from it on single points at a charge of 0, each with its own elements. That is because VASP's PAW files here are lighter."}, "values": {"host_band_gap_in_HSE06_eV": 3.87, "stable_charges": [1, 0], "further_charges_may_be_stable": true, "transition_levels": [{"charges": "+1/0", "above_valence_band_eV": 1.91, "below_conduction_band_eV": 1.96}], "formation_energy_with_fermi_level_at_valence_band_top_eV": {"+1": -1.2, "0": 0.7, "-1": 5.23}, "formation_energy_with_fermi_level_in_mid_gap_eV": 0.7, "growth_for_these_energies": {"favours_the_defect": "most", "chemical_potentials_from_elements_at_0_K_eV": {"Ni": 0.0, "Mg": -3.41}, "in_equilibrium_with": ["the phases into which the crystal would decompose, in its place", "solid Mg₃NiO₄ from the Materials Project", "solid MgO from the Materials Project"]}, "unpaired_electrons": {"+1": 3, "0": 2}, "capture_of_a_carrier": {"charge_before": 1, "captures": "electron", "zero_phonon_line_eV": 1.96, "relaxation_energy_eV": 0.84, "mean_phonon_energy_meV": 69, "huang_rhys_factor": 12.1, "classical_barrier_to_nonradiative_capture_eV": 0.37, "emission_peak_if_radiative_eV": 1.12, "emission_width_at_300_K_eV": 0.61}}, "bader_charges": {"method": "Bader's partition of r²SCAN's density in our DFT code, on VASP's structures and spins, in units of e. They are usually much smaller than formal charges.", "by_the_cell's_charge": {"+1": {"guest": 1.48, "atom_that_it_replaces": 1.74, "nearest_neighbours": [{"element": "O", "count": 4, "mean_charge": -1.3, "in_the_perfect_crystal": -1.5}]}, "0": {"guest": 1.23, "atom_that_it_replaces": 1.74, "nearest_neighbours": [{"element": "O", "count": 4, "mean_charge": -1.39, "in_the_perfect_crystal": -1.5}]}}}, "second_code": {"method": "Our DFT code repeated the stable states in r²SCAN as single points on VASP's structures and spins, with its own PAW files and its own energies of the elements. It then searched each for a lower electronic state, with the spin free and the atoms held. The structures, the band edges, any change in a larger supercell and any hydrogen-like estimate are taken from the first calculation, so those aren't checked.", "levels_above_valence_band": {"(+1/0)": {"VASP_eV": 1.91, "dft_eV": 1.96, "difference_as_percent_of_the_gap": 1.4}}, "formation_energy_from_the_elements_in_mid_gap": {"VASP_eV": 4.26, "dft_eV": 4.11, "difference_as_percent": -3.5}, "search_by_charge": {"+1": "It found no state more than 0.05 eV lower.", "0": "It found no state more than 0.05 eV lower."}}}, "HSE06": {"method": {"name": "HSE06 supercell at one k-point, with the atoms relaxed from where r²SCAN left them after a search in PBEsol, and also from where the other hybrid did, and corrected for its size, with r²SCAN's changes of energy in a larger supercell of 160 atoms", "program": "Our DFT code, after the semilocal runs in VASP 6.6.1, with our own scripts for the search, the relaxations and the size correction", "known_error": "As it's run here, against 45 measured levels of 3d metals on a site (19 in Si or Ge), this method was 0.18 eV off on average, or 16% of the gap (101% at worst), where guessing mid-gap is 24% off. Any that it didn't find in the gap (7) count as at its edge. That missed our pass mark, since it often mistook the change from one guest to another. As it's run here, 30 levels of 3d metals were 0.18 eV from measured ones on average, or 21% of their mean depth. Any that it didn't find in the gap (5) count as at its edge. The tests of the method as it's run here weren't blind: the calculation, and our rules for which values count, were refined after results on those cases had been seen, though nothing was fitted to them."}, "values": {"host_band_gap_eV": 3.87, "stable_charges": [1, 0], "transition_levels": [{"charges": "+1/0", "above_valence_band_eV": 1.54, "below_conduction_band_eV": 2.32}], "capture_of_a_carrier": {"charge_before": 1, "captures": "electron", "zero_phonon_line_eV": 2.32, "relaxation_energy_eV": 1.06, "mean_phonon_energy_meV": 77, "huang_rhys_factor": 13.7, "classical_barrier_to_nonradiative_capture_eV": 0.38, "emission_peak_if_radiative_eV": 1.27, "emission_width_at_300_K_eV": 0.71}}}, "DD-RSH-CAM": {"method": {"name": "DD-RSH-CAM supercell at one k-point, with the atoms relaxed from where r²SCAN left them after a search in PBEsol, and corrected for its size, with r²SCAN's changes of energy in a larger supercell of 160 atoms", "program": "Our DFT code, after the semilocal runs in VASP 6.6.1, with our own scripts for the search, the relaxations and the size correction", "known_error": "As it's run here, against 42 measured levels of 3d metals on a site (19 in Si or Ge), this method was 0.23 eV off on average, or 19% of the gap (89% at worst), where guessing mid-gap is 24% off. Any that it didn't find in the gap (7) count as at its edge. That missed our pass mark, since it often mistook the change from one guest to another. It gave no value for 3 more. As it's run here, 27 levels of 3d metals were 0.44 eV from measured ones on average, or 51% of their mean depth. We count that as a miss. Any that it didn't find in the gap (7) count as at its edge. It gave no value for 3 more, which may be the harder ones. The tests of the method as it's run here weren't blind: the calculation, and our rules for which values count, were refined after results on those cases had been seen, though nothing was fitted to them."}, "values": {"host_band_gap_eV": 5.73, "stable_charges": null, "transition_levels": [{"charges": "+1/0", "above_valence_band_eV": null, "below_conduction_band_eV": null}]}}}, "agreement": "The functionals r²SCAN and HSE06 agree that this defect can turn positive (a donor level), and that it is stable at a charge of +1 and 0. A level counts here however deep it is, and needn't dope the crystal. Further charges may be stable in r²SCAN. The defect has no settled list of charges in DD-RSH-CAM. The one level that can be compared is (+1/0): r²SCAN and HSE06 put it 49% and 40% of the way up their gaps, and differ by 9% of the gap. Levels that aren't settled in DD-RSH-CAM are left out of this comparison, and may differ more. These results aren't independent: the hybrids start from r²SCAN's structures and spins, or from each other's, and try no other charge, and r²SCAN takes HSE06's band edges. At a charge of +4 their spins differ, with a net moment of 0 μB in r²SCAN and 4 μB in DD-RSH-CAM.", "formation_energy_from_the_elements_in_mid_gap": {"about": "The guest comes from its element at 0 K, and any atom that it replaces returns to its own, so no compound limits their chemical potentials. The Fermi level is in the middle of HSE06's gap, and each method has its own lowest charge there. The elements have r²SCAN's structures and magnetic orders in each method, but for weak moments and moves worth under 0.05 eV, and any change that r²SCAN found in a larger supercell is added in each. Unless it's noted otherwise, the r²SCAN and rev-vdW-DF2 values are VASP's, shifted by our DFT code's difference from it on single points in r²SCAN. The HSE06 value comes from the same code and supercells as its levels, with no dispersion forces. The rev-vdW-DF2 value comes from single points in VASP on r²SCAN's structures and spins, at each charge within 0.5 eV of the lowest in r²SCAN. HSE06's and rev-vdW-DF2's formation energies haven't been checked against measurements. The charge in mid-gap is 0 in r²SCAN, 0 in HSE06, +1 in rev-vdW-DF2. HSE06's value rests on elemental Ni, and a hybrid is poorly suited to a magnetic metal.", "r²SCAN": {"program": "VASP, shifted towards our DFT code", "charge": 0, "energy_eV": 4.11}, "HSE06": {"program": "our DFT code", "charge": 0, "energy_eV": 3.17, "by_charge_with_fermi_level_at_valence_band_top_eV": {"+1": 1.62, "0": 3.17}}, "rev-vdW-DF2": {"program": "VASP, shifted towards our DFT code", "charge": 1, "energy_eV": 4.59}, "agreement": {"on_the_sign": "they agree", "spread_eV": 1.42, "spread_as_percent_of_the_mean_size": 36}}, "explaining_quantities": {"about": "These are for the first supercell, and the charges that came out stable, except those whose energy is only an estimate. Each functional relaxes from the last one's structure, and stops once it's predicted to gain under 8 meV more (16 in r²SCAN, after its first step), so distances may be a few hundredths of an Å off its own minimum, or still the last one's. One k-point can split bonds that should be equal, by as much as 6% for a soft centre in a narrow gap, and so a splitting of that size doesn't show a real distortion. A guest's move off its site may be false too. Orbitals are Kohn–Sham ones at the supercell's one k-point, which misses the band edges, and count from that functional's own valence-band top with no correction for the cell's charge, so they aren't transition levels. The nearest atoms needn't all be bonded.", "host_band_edges_on_r²SCAN's_structure_with_the_mean_potentials_aligned": {"r²SCAN": {"valence_band_top_eV": 0.0, "conduction_band_bottom_eV": 2.66}, "HSE06": {"valence_band_top_eV": -0.92, "conduction_band_bottom_eV": 2.95}}, "host_static_permittivity_in_r²SCAN_principal_values": [6.5, 6.9, 7.7], "r²SCAN": {"moments_and_shares": "within VASP's atomic spheres", "nearest_atoms_of_the_replaced_atom_Å": {"O": [1.96, 1.96, 1.97, 1.97]}, "by_charge": {"+1": {"nearest_atoms_Å": {"O": [1.87, 1.88, 1.88, 1.88]}, "guest_off_its_site_Å": 0.02, "largest_move_of_a_host_atom_Å": 0.09, "the_cell's_moment_μB": 3, "moment_on_the_guest_μB": 1.94, "highest_filled_orbital": {"eV": -0.08, "percent_on_the_guest": 8}, "lowest_empty_orbital": {"eV": 1.37, "percent_on_the_guest": 70}}, "0": {"nearest_atoms_Å": {"O": [1.97, 1.98, 1.99, 2.0]}, "guest_off_its_site_Å": 0.08, "largest_move_of_a_host_atom_Å": 0.12, "the_cell's_moment_μB": 2, "moment_on_the_guest_μB": 1.68, "highest_filled_orbital": {"eV": 1.21, "percent_on_the_guest": 70}, "lowest_empty_orbital": {"eV": 3.14, "percent_on_the_guest": 87}}}}, "HSE06": {"moments_and_shares": "Hirshfeld's and Voronoi's, in our DFT code", "nearest_atoms_of_the_replaced_atom_Å": {"O": [1.96, 1.96, 1.97, 1.98]}, "by_charge": {"+1": {"nearest_atoms_Å": {"O": [1.86, 1.86, 1.86, 1.87]}, "guest_off_its_site_Å": 0.01, "largest_move_of_a_host_atom_Å": 0.11, "the_cell's_moment_μB": 3, "moment_on_the_guest_μB": 2.12, "highest_filled_orbital": {"eV": -0.11, "percent_on_the_guest": 1}, "lowest_empty_orbital": {"eV": 3.05, "percent_on_the_guest": 68}}, "0": {"nearest_atoms_Å": {"O": [1.97, 1.97, 1.98, 2.0]}, "guest_off_its_site_Å": 0.05, "largest_move_of_a_host_atom_Å": 0.08, "the_cell's_moment_μB": 2, "moment_on_the_guest_μB": 1.76, "highest_filled_orbital": {"eV": 0.82, "percent_on_the_guest": 50}, "lowest_empty_orbital": {"eV": 4.71, "percent_on_the_guest": 2}}}}, "DD-RSH-CAM": {"moments_and_shares": "Hirshfeld's and Voronoi's, in our DFT code", "nearest_atoms_of_the_replaced_atom_Å": {"O": [1.96, 1.96, 1.96, 1.97]}, "by_charge": {"+4": {"is_settled": false, "nearest_atoms_Å": {"O": [1.85, 1.85, 1.85, 1.86]}, "guest_off_its_site_Å": 0.03, "largest_move_of_a_host_atom_Å": 0.41, "the_cell's_moment_μB": 4, "moment_on_the_guest_μB": 2.45, "highest_filled_orbital": {"eV": 0.26, "percent_on_the_guest": 0}, "lowest_empty_orbital": {"eV": 4.46, "percent_on_the_guest": 0}}, "+2": {"is_settled": false, "nearest_atoms_Å": {"O": [1.85, 1.85, 1.85, 1.86]}, "guest_off_its_site_Å": 0.01, "largest_move_of_a_host_atom_Å": 0.23, "the_cell's_moment_μB": 4, "moment_on_the_guest_μB": 2.44, "highest_filled_orbital": {"eV": 0.08, "percent_on_the_guest": 0}, "lowest_empty_orbital": {"eV": 3.92, "percent_on_the_guest": 0}}, "+1": {"is_settled": false, "nearest_atoms_Å": {"O": [1.85, 1.85, 1.85, 1.86]}, "guest_off_its_site_Å": 0.01, "largest_move_of_a_host_atom_Å": 0.11, "the_cell's_moment_μB": 3, "moment_on_the_guest_μB": 2.44, "highest_filled_orbital": {"eV": -0.16, "percent_on_the_guest": 0}, "lowest_empty_orbital": {"eV": 6.25, "percent_on_the_guest": 50}}, "0": {"is_settled": false, "nearest_atoms_Å": {"O": [1.98, 1.98, 1.99, 2.0]}, "guest_off_its_site_Å": 0.04, "largest_move_of_a_host_atom_Å": 0.06, "the_cell's_moment_μB": 2, "moment_on_the_guest_μB": 1.87, "highest_filled_orbital": {"eV": 0.22, "percent_on_the_guest": 20}, "lowest_empty_orbital": {"eV": 6.6, "percent_on_the_guest": 2}}}}}, "structure": {"host": {"relaxed_in": "r²SCAN", "relaxed_by": "our DFT code", "cell": {"a": 3.265, "b": 5.614, "c": 5.153}, "sites": [["Mg", "2a", 0, 0.1706, 0], ["Zn", "2b", 0.5, 0.333, 0.5002], ["O", "2a", 0, 0.1638, 0.6163], ["O", "2b", 0.5, 0.3324, 0.1146]], "starting_structure": "an ordered model of a disordered alloy, made by putting other elements into a structure from the Materials Project or the Crystallography Open Database and relaxing it with the learned potential PET-OMat"}, "defect_in_r²SCAN": {"supercell_vectors_Å": [[-6.529, 5.614, 5.153], [-6.529, 5.614, -5.153], [-6.529, -5.614, 5.153]], "the_16_nearest_atoms_from_the_guest_by_charge_Å": {"+1": [["O", 1.55, 0.87, 0.58], ["O", -1.56, 0.87, 0.58], ["O", 0.0, -1.79, 0.58], ["O", 0.0, -0.03, -1.88], ["O", 0.0, -0.03, 3.19], ["Zn", -1.66, 0.93, -2.57], ["Zn", 1.66, 0.94, -2.57], ["Mg", 0.0, -1.92, -2.56], ["Zn", -1.62, 0.92, 2.62], ["Mg", 0.0, -1.9, 2.6], ["Zn", 1.63, 0.91, 2.62], ["Zn", 1.62, 2.81, 0.01], ["Zn", -1.62, 2.82, 0.01], ["Mg", -3.27, -0.01, 0.01], ["Mg", 3.27, -0.01, 0.01], ["Zn", -1.66, -2.83, 0.0]], "0": [["O", 1.6, 1.01, 0.55], ["O", -1.61, 1.01, 0.55], ["O", -0.01, 0.05, -1.98], ["O", -0.03, -1.92, 0.57], ["O", -0.02, 0.02, 3.14], ["Mg", -0.02, -1.86, 2.55], ["Zn", 1.6, 0.99, 2.54], ["Mg", -0.02, -1.84, -2.58], ["Zn", -1.64, 0.99, 2.54], ["Zn", 1.61, 0.99, -2.61], ["Mg", 3.23, 0.08, -0.04], ["Zn", -1.64, 0.99, -2.6], ["Zn", 1.63, -2.79, -0.04], ["Mg", -3.25, 0.08, -0.03], ["Zn", -1.69, -2.79, -0.04], ["Zn", 1.61, 2.88, -0.05]]}}}, "notes": {"on all the methods": ["Charges from +4 to −2 were calculated, in a supercell of 64 atoms whose images lie 10.0 Å apart. There, at one mean-value k-point, away from Γ, VASP relaxed 61 defect structures with PBEsol, and then, with r²SCAN, the best at each charge that the defect held. A relaxation stops, often at its first step in the second functional, once it is predicted to gain under 4 meV more in the first or 8 meV in the second (16 after its first step), and that gain is counted. One that runs out of steps may have up to 50 meV left. The size correction (after Kumagai and Oba) uses a static permittivity of 6.5 to 7.7 by axis. Of the structures in PBEsol, 8 began from random distortions, at charges of +1 and 0. Where PBEsol left other forms near the best there, the lowest few were relaxed in r²SCAN too. Last, six in PBEsol began from the best structure of a nearby charge. That stage found no clearly lower state that is counted.", "An electron that might trap itself beside it wasn't sought.", "Only the nearest neighbours are listed, so longer bonds may be left out.", "Every value leaves out spin–orbit coupling, which in r²SCAN hardly changes the host's gap.", "The host was relaxed with its symmetry kept. On a coarser k-mesh that both codes took, VASP's gap with the supercell's PAW files differs from our DFT code's in HSE06 by −0.040 eV (−1.0%), and in DD-RSH-CAM by −0.059 eV (−1.0%). The conduction-band bottom is set by our DFT code's gap, so depths below it from VASP's cells would change by as much against VASP's own.", "DD-RSH-CAM's share of exact exchange comes from the electronic permittivity in r²SCAN, and wasn't made self-consistent. Fitted to the screening in the random-phase approximation on r²SCAN's bands, its inverse range is 1.39 Å⁻¹.", "The search can still miss a lower structure. In 91 settled defects of a random sample, twelve further random starting structures at each charge that they held lowered the least energy at some Fermi level by over 0.1 eV in 11, in r²SCAN's first supercell. The median of those falls was 0.4 eV (17% of the gap), and the largest 1.9 eV. Counting unstable charges too, 27 of 424 states fell by over 0.1 eV. This record's values include no such further random structures.", "To scale any error here, 0.1 eV is 2.6% of this crystal's gap in HSE06. The tests and other runs of ours that the methods' notes cite mostly used earlier builds of the programs."], "on r²SCAN": ["Aligned by the mean electrostatic potential, HSE06's valence-band top lies 0.92 eV below r²SCAN's, and its conduction-band bottom 0.29 eV above r²SCAN's, whose gap is 2.66 eV with the supercell's settings. Unless it is said below, a deep level stays put while those edges move, so its depth changes by that edge's shift.", "With r²SCAN, VASP also relaxed the states that are stable or nearly so in a larger supercell, of 160 atoms whose images lie 13.1 Å apart, and corrected them likewise. That changed their energies by −0.01 eV at +1 and 0.00 eV at 0. The results include those changes, while the structures and the relaxation that follows a capture are the first cell's. Any other charge takes the change of the nearest one that was repeated. Counting from the valence-band top, the first cell alone gave (+1/0) at 1.89 eV.", "At a charge of 0, with two unpaired electrons and 87% of the atoms' spin on one Ni, it has 4 O at 1.97 to 2.00 Å, where Mg had 4 O at 1.97 Å. At a charge of +1, with three unpaired electrons and 68% of the atoms' spin on one Ni, it has 4 O at 1.88 Å, where Mg had 4 O at 1.97 Å.", "These energies put the crystal 51 meV per atom above its competing phases of other formulas, so it is taken as level with them, which narrows the chemical potentials' range or fixes them.", "At a charge of +1 the defect can capture an electron from the conduction-band bottom, which frees 1.96 eV. The atoms then move, by 1.4 amu^½ Å in mass-weighted distance, and give 0.84 eV to phonons, so the emission peaks at 1.12 eV. Of that relaxation, 0.32 eV is the correction for the cell's size, mostly for the ions' polarisation beyond it. The motion and its forces are only those within the cell. By the forces that set off that motion, the phonons' mean energy is 69 meV, and so the Huang–Rhys factor is 12. That makes the band 0.57 eV wide at half its height in the cold, and 0.61 eV at 300 K. The two states' parabolas cross 0.37 eV up, which is the classical barrier to capture without light. Any error in HSE06's gap passes into these energies. Stiff modes rule the phonons' mean energy, so the Huang–Rhys factor is a lower bound. This isn't the light of a transition within Ni's own d or f shells, which wasn't calculated. In our tests of an earlier version of this method in GaN, emission peaks were 0.15 to 0.9 eV too low, or 4 to 26% of its gap.", "Where Ni has a partly filled d or f shell, its levels are less sure, since r²SCAN misplaces such a shell. At a charge of +2 a state with two unpaired electrons lay lowest in PBEsol, but had some of its charge in a band. So the one that was kept, with four unpaired electrons, may be an excited state, and that charge more stable than it seems.", "With the Fermi level at the valence-band top, the formation energy is 10.38 eV at a charge of −2. By these runs that charge is never stable, and in a larger cell the defect may not keep it.", "No formation energy is given at a charge of +4 or +2, where the spin that lay lowest in PBEsol had some of its charge in a band, so that the one that was kept may be an excited state.", "O₂ is taken as no richer than at 1000 K and 1 bar, and all else is at 0 K. With the Fermi level less than 1.20 eV above the valence-band top its energy is below zero, so it would form until it had pushed the Fermi level back. No growth is in equilibrium with so unstable a crystal. ", "HSE06 often makes so wide a gap too narrow, by a few tenths of an eV or, in the widest, by over 2 eV, so levels may lie further from one edge or both than is given, and one just inside the true gap may be missed. The edges' error also passes into the formation energies of charged states, and of those with a shallow or localised carrier.", "The chemical potentials rest on energies at 0 K in r²SCAN, by our DFT code, of the elements, the host and any competing phases, each relaxed within its symmetry and searched for lower magnetic states in small cells. Those phases were picked from lists of known and predicted crystals by earlier calculations and learned potentials' estimates, so one may have been missed. Unmeasured cells that seem to be only the host with a little of the guest weren't counted.", "The formation energy depends only on the difference between the two chemical potentials, and other pairs may give the same.", "The potentials depend on a compound of which our lists have no measured structure. If it isn't really so stable, the defect would usually cost less."], "on HSE06": ["Our DFT code then relaxed the perfect cell and ten of the defect's structures in HSE06, on the same lattice. The perfect cell's atoms moved by up to 0.01 Å, which gained 0.01 eV, and the defect's structures were given the same moves beforehand. The valence-band top and the gap of 3.87 eV are HSE06's by our DFT code for the crystal's own cell, whose atoms were relaxed likewise, but on a k-mesh and with its symmetry kept. That hardly changed the gap.", "At each structure's end our DFT code searched for a lower electronic state, with the net spin free. The atoms were held in that search, so it can miss a state that is lower only once they have moved. For the states that count it found none more than 0.03 eV lower.", "At a charge of +4 the defect was also relaxed from the structure and spin that it has in DD-RSH-CAM, which gave no clearly lower state that it holds tightly. At a charge of +2 the defect was also relaxed from the structure and spin that it has in DD-RSH-CAM, which gave no clearly lower state that it holds tightly.", "With r²SCAN, VASP also relaxed the states that are stable or nearly so in a larger supercell, of 160 atoms whose images lie 13.1 Å apart, and corrected them likewise. That changed their energies by −0.01 eV at +1 and 0.00 eV at 0. HSE06 wasn't run in that cell, and its energies at those charges are given the same changes. Any other charge takes the change of the nearest one that was repeated.", "As the Fermi level rises through the gap, the defect's charge goes from +1 to 0. (+1/0) lies 1.54 eV above the valence-band top and 2.32 eV below the conduction-band bottom. No negative state was found to be stable in the gap.", "Counting from the valence-band top, the study from r²SCAN's energies, in the same gap, has (+1/0) at 1.90 eV.", "At a charge of 0, with two unpaired electrons and 88% of the atoms' spin on one Ni, it has 4 O at 1.97 to 2.00 Å, where Mg had 4 O at 1.97 Å. At a charge of +1, with three unpaired electrons and 70% of the atoms' spin on one Ni, it has 4 O at 1.86 Å, where Mg had 4 O at 1.97 Å.", "In HSE06 some of the charge is in a band at a charge of +4 and +2, so those are left out.", "The defect's own relaxation in HSE06 gained 0.02 eV at +1, 0.02 eV at 0, 0.02 eV at −1 and 0.03 eV at −2.", "At a charge of +1 the defect can capture an electron from the conduction-band bottom, which frees 2.32 eV. The atoms then move, by 1.4 amu^½ Å in mass-weighted distance, and give 1.06 eV to phonons, so the emission peaks at 1.27 eV. Of that relaxation, 0.34 eV is the correction for the cell's size, mostly for the ions' polarisation beyond it. The motion and its forces are only those within the cell. By the forces that set off that motion, the phonons' mean energy is 77 meV, and so the Huang–Rhys factor is 14. That makes the band 0.67 eV wide at half its height in the cold, and 0.71 eV at 300 K. The two states' parabolas cross 0.38 eV up, which is the classical barrier to capture without light. Any error in HSE06's gap passes into these energies. Stiff modes rule the phonons' mean energy, so the Huang–Rhys factor is a lower bound. This isn't the light of a transition within Ni's own d or f shells, which wasn't calculated. This hybrid's light, as it's calculated here, wasn't checked against measurement.", "Where Ni has a partly filled d or f shell, its levels are less sure, since its starting structures and spins come from semilocal functionals, and a hybrid too can misplace such a shell.", "HSE06 often makes so wide a gap too narrow, by a few tenths of an eV or, in the widest, by over 2 eV, so levels may lie further from one edge or both than is given, and one just inside the true gap may be missed."], "on DD-RSH-CAM": ["Our DFT code then relaxed the perfect cell and nine of the defect's structures in DD-RSH-CAM, on the same lattice. The perfect cell's atoms moved by up to 0.01 Å, which gained 0.01 eV, and the defect's structures were given the same moves beforehand. The valence-band top and the gap of 5.73 eV are DD-RSH-CAM's by our DFT code for the crystal's own cell, whose atoms were relaxed likewise, but on a k-mesh and with its symmetry kept. That widened the gap by 0.01 eV. DD-RSH-CAM's share of exact exchange falls from 100% at short range to 30% at long range, which is the inverse of the crystal's electronic permittivity, and is half way between at 0.3 Å.", "A charge of +4 isn't counted, since its last carriers may belong to the host, and stay near the defect only in so small a cell. But it may be a real state of the defect.", "At a charge of +2 the last holes include some on the host's atoms, up to 6.4 Å from the guest. Their level of 1.15 eV is hardly deeper, if at all, than that of a hole in the perfect crystal, which we estimate at 1.14 eV. So that charge isn't counted. Whether a charge more positive than +1 is stable isn't known.", "At each structure's end our DFT code searched for a lower electronic state, with the net spin free. The atoms were held in that search, so it can miss a state that is lower only once they have moved. At a charge of −2 it found a state 0.29 eV lower, with a net moment of 0.0 μB, which isn't counted, since a carrier is in a band or a wide orbital there, which gains too much by exchange with itself in so small a cell.", "With r²SCAN, VASP also relaxed the states that are stable or nearly so in a larger supercell, of 160 atoms whose images lie 13.1 Å apart, and corrected them likewise. That changed their energies by −0.01 eV at +1 and 0.00 eV at 0. DD-RSH-CAM wasn't run in that cell, and its energies at those charges are given the same changes. Any other charge takes the change of the nearest one that was repeated.", "As the Fermi level rises through the gap, the defect's charge seems to go from +4 to +2, then +1, then 0. (+4/+2) isn't settled: at a charge of +3, a further electron may well be held like the one before it, but this method can't show by how much. Whatever that state's energy, the charges +4 and +2 cross 0.91 eV above the valence-band top and 4.83 eV below the conduction-band bottom. The charge of +2 may not be stable at all, since the state at a charge of +3 may lie lower. (+2/+1) isn't settled, and came out 1.15 eV above the valence-band top and 4.59 eV below the conduction-band bottom. (+1/0) isn't settled, and came out 2.48 eV above the valence-band top and 3.25 eV below the conduction-band bottom. No negative state was found to be stable in the gap.", "Counting from the valence-band top, the study from r²SCAN's energies, in HSE06's gap of 3.9 eV, has (+1/0) at 1.90 eV. That puts (+1/0) 1.96 eV below HSE06's conduction-band bottom.", "At a charge of 0, with two unpaired electrons and 94% of the atoms' spin on one Ni, it has 4 O at 1.99 Å, where Mg had 4 O at 1.97 Å. At a charge of +1, with three unpaired electrons and 81% of the atoms' spin on one Ni, it has 4 O at 1.85 Å, where Mg had 4 O at 1.97 Å. At a charge of +2, with four unpaired electrons and 61% of the atoms' spin on one Ni, it has 4 O at 1.85 Å, where Mg had 4 O at 1.97 Å. At a charge of +4, with four unpaired electrons and 41% of the atoms' spin on one Ni, it has 4 O at 1.85 Å, where Mg had 4 O at 1.97 Å.", "In DD-RSH-CAM some of the charge is in a band at a charge of −1, so that state is left out.", "The defect's own relaxation in DD-RSH-CAM gained 2.34 eV at +4, 0.78 eV at +2, 0.04 eV at +1, 0.06 eV at 0 and 0.13 eV at −2.", "The following capture's numbers are only for information, and aren't settled, since its level isn't. At a charge of +1 the defect can capture an electron from the conduction-band bottom, which frees 3.25 eV. The atoms then move, by 1.5 amu^½ Å in mass-weighted distance, and give 1.33 eV to phonons, so the emission peaks at 1.92 eV. Of that relaxation, 0.36 eV is the correction for the cell's size, mostly for the ions' polarisation beyond it. The motion and its forces are only those within the cell. By the forces that set off that motion, the phonons' mean energy is 79 meV, and so the Huang–Rhys factor is 17. That makes the band 0.76 eV wide at half its height in the cold, and 0.80 eV at 300 K. The two states' parabolas cross 0.70 eV up, which is the classical barrier to capture without light. Any error in DD-RSH-CAM's gap passes into these energies.", "Where Ni has a partly filled d or f shell, its levels are less sure, since its starting structures and spins come from semilocal functionals, and a hybrid too can misplace such a shell.", "In our tests on oxides of Zn, Cd or main-group metals, DD-RSH-CAM's gap was usually wider than the measured one, in nine of them by 0.7 eV on average. So this gap may be too wide, and levels may lie nearer one edge or both than is given.", "The search can miss holes that are trapped on separate anions, and the hybrid was given a further start for them only where its notes say so, on one choice of atoms. So a state with several holes may lie lower than any here, by some tenths of an eV or more, which would move or add levels on the valence band's side.", "No charge more positive than +4 was calculated, though it may reach one, so a level may be missing, and the formation energy too high."]}, "run_times": ["HSE06 single point, with a search for lower states, in our DFT code, 2 runs (64 atoms): 159 to 700 s each on 8 vCPUs (AMD EPYC).", "HSE06 relaxation, with a search for lower states, in our DFT code, 11 runs (64 atoms): 133 to 7,730 s each on 8 vCPUs (AMD EPYC, Intel Xeon).", "HSE06 band edges of the host in our DFT code (8 atoms): 12 s on 16 vCPUs (AMD EPYC).", "HSE06 relaxation of the host's own cell in our DFT code (8 atoms): 16 s on 8 vCPUs (AMD EPYC).", "HSE06 band edges of the host in our DFT code (8 atoms): 24 s on 8 vCPUs (AMD EPYC).", "DD-RSH-CAM single point, with a search for lower states, in our DFT code, 2 runs (64 atoms): 240 to 4,573 s each on 8 vCPUs (AMD EPYC, Intel Xeon).", "DD-RSH-CAM relaxation, with a search for lower states, in our DFT code, 11 runs (64 atoms): 191 to 14,468 s each on 8 vCPUs (AMD EPYC, Intel Xeon).", "DD-RSH-CAM band edges of the host in our DFT code (8 atoms): 14 s on 16 vCPUs (AMD EPYC).", "DD-RSH-CAM relaxation of the host's own cell in our DFT code (8 atoms): 81 s on 8 vCPUs (Intel Xeon).", "DD-RSH-CAM band edges of the host in our DFT code (8 atoms): 54 s on 8 vCPUs (Intel Xeon).", "HSE06 single point of a reference in our DFT code, 2 runs (1 to 2 atoms): 24 to 104 s each on 8 vCPUs (AMD EPYC).", "r²SCAN single point, with a search for lower states, in our DFT code, 3 runs (64 atoms): 29 to 312 s each on 8 vCPUs (AMD EPYC, Intel Xeon).", "r²SCAN single point of a reference in our DFT code, 2 runs (1 to 2 atoms): 4 to 5 s each on 8 vCPUs (AMD EPYC)."]}